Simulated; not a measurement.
{"formula": "RaSr2F6", "space_group": "I4/mmm", "property": "spin–orbit splittings at the band edges", "method": {"name": "r²SCAN with spin–orbit coupling", "program": "dft", "known_error": "In our tests on 11 semiconductors with no atom heavier than tellurium, r²SCAN's split-off energies were typically 5% under the measured ones (in Carrier and Wei, arXiv:cond-mat/0403409), while its gaps are usually too narrow, and its spin splittings have had only one test against measurement (Sakano et al., arXiv:1205.3005)."}, "notes": ["The bands, and so the gap, were made self-consistent with spin–orbit coupling, with no atom moved.", "The crystal has an inversion, which with time reversal keeps every level twofold, so no band's spins are split.", "Coordinates of k are in the reciprocal axes of the conventional cell.", "The remaining notes are on the crystal's structure and ground state.", "Nearly all the compounds of Ra from which the hull is built are copies of like elements' compounds, so a missing competing phase is likelier than usual.", "The gap of a halide in r²SCAN is typically 25 to 35% too narrow, by our tests.", "With spin–orbit coupling a gap in r²SCAN is usually too narrow, so it needn't be nearer the real one than the gap without."], "values": {"r²SCAN_gap_without_the_coupling_eV": 6.64, "r²SCAN_gap_with_the_coupling_eV": 6.49, "valence_top_at": "zone-boundary point k = (0.5, 0, 0.5)", "conduction_bottom_at": "Γ", "valence_spin_splitting_meV": 0, "valence_spin_splitting_coefficient_α_eV_Å": 0, "conduction_spin_splitting_meV": 0, "conduction_spin_splitting_coefficient_α_eV_Å": 0}, "structure": {"cell": {"a": 4.207, "c": 18.224}, "sites": [["Ra", "2a", 0, 0, 0], ["Sr", "4e", 0, 0, 0.3277], ["F", "4d", 0, 0.5, 0.25], ["F", "8g", 0, 0.5, 0.0938]], "relaxed_in": "r²SCAN", "starting_structure": "a guess, made by putting other elements into another crystal's structure, with its cell estimated from like compounds, by learned potentials and a fit to DFT's volumes"}, "ground_state": {"method": "r²SCAN", "program": "dft", "energy_above_hull_meV_per_atom": 28, "magnetic_order": "none"}, "notes_on_the_results": {"notes": ["Without the coupling, the valence edge at the zone-boundary point k = (0.5, 0, 0.5) has three levels within 382 meV. With it, the second pair of levels there lies 251 meV lower than the first, and the third 565 meV lower. The closest fit to one threefold level has a split-off energy of 350 meV. That doesn't count as a value, since levels so far apart may be unrelated, and fit by chance.", "Without the coupling, the conduction edge isn't a threefold level that lies clear of the other bands, so it gets no split-off energy."]}, "run_times": {"this_property": ["r²SCAN+SOC single point with band energies (9 atoms, 64 k-points, with a search for the band edges over many further k-points): 80 s on 16 vCPUs (Intel Xeon)."]}}